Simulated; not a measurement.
{"formula": "NbRh2Cu", "space_group": "P4/mmm", "property": "surface energy and work function", "of": {"face": "(1 0 0)", "terminations": ["RhCu, with NbRh at 1.99 Å beneath it as cut", "NbRh, with RhCu at 1.99 Å beneath it as cut"]}, "method": {"name": "r²SCAN on a slab", "program": "dft", "known_error": "In our r²SCAN tests, work functions were 0.2 eV too low on average and up to 0.7 (37 faces of 16 crystals), and five elements' mean surface energies within 21% of measurement; compounds' are untested."}, "notes": ["The surface stress is rough: in our test on one face of a metal, it went from 0.8 to 1.9 N/m with the mesh and the thickness.", "The cut breaks 14.2 Nb–Cu (2.81 Å), 14.2 Nb–Rh (2.67 Å), 14.2 Rh–Cu (2.67 Å) and 14.2 Rh–Rh (2.81 Å) bonds per nm², for the two new faces together.", "The slab's two sides differ, so its energy and stress are their means, and any pair of numbers is in the order of the terminations.", "The slab is bare and stoichiometric. A learned potential (PET-OMat) chose its cut and starting positions, from which r²SCAN relaxed it, with its middle held. A reconstruction may have been missed, and no other thickness was tried."], "values": {"mean_surface_energy_J_per_m2": 2.41, "work_function_eV": [4.45, 4.67], "mean_tensile_surface_stress_averaged_over_directions_N_per_m": 3.2, "outer_atoms_move_out_from_slab_middle_A": [{"Rh": -0.09, "Cu": -0.04}, {"Nb": 0.03, "Rh": -0.07}]}, "structure": {"cell": {"a": 3.975, "c": 3.552}, "sites": [["Nb", "1a", 0, 0, 0], ["Rh", "2e", 0, 0.5, 0.5], ["Cu", "1c", 0.5, 0.5, 0]], "relaxed_in": "r²SCAN", "starting_structure": "a calculated one from the Alexandria database", "slab": {"atoms": 16, "thickness_A": 15.9, "surface_cell": {"a": 3.55, "b": 3.98, "gamma": 90.0}}}, "ground_state": {"method": "r²SCAN", "program": "dft", "energy_above_hull_meV_per_atom": 0, "magnetic_order": "none"}, "run_times": {"this_property": ["The learned potential PET-OMat, first guess at the structure, which DFT may not use (4 atoms): 9 s on 4 vCPUs (Intel Xeon).", "The learned potential PET-OMat, screening and relaxations of candidate slabs, 3 runs (at most 112 atoms): from 20 s (1 face) to 83 s (13 faces) on 16 vCPUs (AMD EPYC), summing to 2.2 min.", "r²SCAN relaxation in a fixed cell, 4 runs (cell with vacuum): from 17 s (16 atoms, 100 k-points, 5 steps) to 30 s (28 atoms, 49 k-points, 4 steps) on 16 vCPUs (AMD EPYC), summing to 84 s.", "r²SCAN single point, 3 runs (cell with vacuum): from 19 s (16 atoms, 224 k-points) to 37 s (28 atoms, 121 k-points) on 16 vCPUs (AMD EPYC), summing to 86 s.", "r²SCAN single point, 5 runs: from 18 s (4 atoms, 3,724 k-points) to 64 s (16 atoms, 196 k-points, cell with vacuum) on 4 vCPUs (Intel Xeon), summing to 3.0 min.", "Together these used 94 vCPU-minutes.", "These runs were for 4 cuts of its faces together."]}}